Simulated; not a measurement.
{"formula": "CuPtF6", "space_group": "P-1", "property": "magnetic ground state among collinear orders", "method": {"name": "r²SCAN", "program": "dft", "known_error": "On insulators without a U in our tests, it told rightly whether a magnet has a net moment or is an antiferromagnet in 124 of 135, missed measured ordered moments by 0.4 μB on average, and gave an order to 9 of 22 that really have none."}, "notes": ["The moments are spins alone, and a site's is that within a sphere whose radius is about 0.4 of its atom's shortest bond.", "A label such as Cu1 counts that element's sites, in the structure's order.", "The values with spin–orbit coupling rest on a further run, with no atom moved and the spins started along c. All the others leave it out."], "caution": "Some of these results are doubtful; see the notes after them.", "values": {"magnetic_order": "ferromagnetic", "kind_of_order_is_decided_in_this_method": false, "net_moment_μB_per_formula_unit": 1.0, "magnetisation_T": 0.12, "site_moments_μB": {"Cu1": 0.77, "Cu2": 0.77, "F1": 0.05, "F2": 0.05, "F3": 0.03, "F4": 0.04}, "with_spin_orbit": {"sizes_of_spin_moments_μB": {"Cu": 0.77}, "net_spin_moment_μB_per_formula_unit": 0.99}, "without_it_on_the_same_k_points": {"sizes_of_spin_moments_μB": {"Cu": 0.77}, "net_spin_moment_μB_per_formula_unit": 1.0}, "list_of_orders": [{"order": "parallel spins", "energy_meV_per_magnetic_atom": 0}, {"order": "spins opposed in half of the Cu1–Cu1 pairs at 4.91 Å and 2/3 of the Cu1–Cu2 pairs at 5.42 Å", "energy_meV_per_magnetic_atom": 1.0}, {"order": "spins opposed in all of the Cu1–Cu1 pairs at 4.91 Å and 2/3 of the Cu1–Cu2 pairs at 5.42 Å", "energy_meV_per_magnetic_atom": 1.0}]}, "structure": {"cell": {"a": 4.918, "b": 4.906, "c": 9.628, "alpha": 75.81, "beta": 75.64, "gamma": 60.55}, "sites": [["Cu", "1a", 0, 0, 0], ["Cu", "1h", 0.5, 0.5, 0.5], ["Pt", "2i", 0.2242, 0.282, 0.2501], ["F", "2i", 0.0481, 0.3482, 0.8755], ["F", "2i", 0.147, 0.7527, 0.6261], ["F", "2i", 0.2015, 0.5519, 0.3749], ["F", "2i", 0.2561, 0.0017, 0.1266], ["F", "2i", 0.411, 0.6934, 0.8706], ["F", "2i", 0.4924, 0.9183, 0.3714]], "relaxed_in": "r²SCAN", "starting_structure": "a measured one from the Crystallography Open Database"}, "ground_state": {"method": "r²SCAN", "program": "dft", "energy_above_hull_meV_per_atom": 0}, "notes_on_the_results": {"notes": ["By their coarse meshes of k-points, the list's energies can be several meV off.", "The magnetic order is undecided, since the lowest states are too close to rank with confidence. One of them has opposed spins and no net moment, and the values are for another.", "This is the lowest state found from 13 collinear starts. The list's distances and energies, per Cu, are from rougher runs with fewer k-points, on the structure relaxed from parallel spins. With the full k-points, and relaxed only where that promised a gain, the best other state lies 1.0 meV per Cu higher. In the rougher runs, an opposed order at +3.0 meV per Cu has a gap in r²SCAN that is 0.10 eV wider than parallel spins'. The list leaves out further states, from +1.4 up.", "Without a U, the gap in r²SCAN of a compound with moments on an open d shell can be several times too narrow."]}}